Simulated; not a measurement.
{"formula": "CdGa4As4S", "space_group": "R3m", "property": "effective masses", "method": {"name": "r²SCAN without spin–orbit coupling or phonons, as the bare bands' conductivity masses, averaged over each edge's carriers at 300 K", "program": "The DFT code and BoltzTraP2 26.3.1", "known_error": "In our tests against HSE06 with spin–orbit coupling, r²SCAN's mean masses were 8% off for the electrons of 12 semiconductors and 13% off for the holes of nine, which were mostly too light."}, "notes": ["A carrier's mass is the harmonic mean over directions.", "The distance to the next band is the least at one k-point, among the states within 0.1 eV of the edge.", "Spin–orbit coupling splits a degenerate valence top, and can make the holes' density-of-states mass lighter."], "values": {"electron_mass_mₑ": 0.067, "electron_masses_by_direction_mₑ": {"in the ab plane": 0.062, "along c": 0.078}, "electron_density_of_states_mass_mₑ": 0.063, "effective_density_of_conduction_states_at_300_K_per_cm3": 3.9e+17, "conduction_bottom_at": "Γ", "distance_to_the_next_conduction_band_eV": 0.33, "hole_mass_mₑ": 0.54, "hole_masses_by_direction_mₑ": {"in the ab plane": 0.37, "along c": 7.0}, "hole_density_of_states_mass_mₑ": 1.2, "effective_density_of_valence_states_at_300_K_per_cm3": 3.3e+19, "valence_top_at": "Γ", "distance_to_the_next_valence_band_eV": 0.0}, "structure": {"cell": {"a": 4.02, "c": 49.759}, "sites": [["Cd", "3a", 0, 0, 0], ["Ga", "3a", 0, 0, 0.1997], ["Ga", "3a", 0, 0, 0.4016], ["Ga", "3a", 0, 0, 0.5984], ["Ga", "3a", 0, 0, 0.8006], ["As", "3a", 0, 0, 0.0521], ["As", "3a", 0, 0, 0.2492], ["As", "3a", 0, 0, 0.4512], ["As", "3a", 0, 0, 0.8502], ["S", "3a", 0, 0, 0.6448]], "relaxed_in": "r²SCAN", "starting_structure": "a calculated one from the Materials Project"}, "ground_state": {"method": "r²SCAN", "program": "dft", "energy_above_hull_meV_per_atom": 7, "magnetic_order": "none"}, "notes_on_the_results": {"notes": ["Two bands meet at the valence top.", "The remaining notes are on the crystal's structure and ground state.", "At its size, the gap in r²SCAN is typically 20 to 40% too narrow, by our tests, and can be under half the real one."]}, "run_times": {"this_property": ["r²SCAN single point with band energies (10 atoms, 121 k-points, bands at 28 k-points): 23 s on 4 vCPUs (AMD EPYC).", "r²SCAN single point with band energies, 5 runs (10 atoms, 121 k-points): from 9 s (bands at 93 k-points) to 66 s (bands at 320 k-points) on 16 vCPUs, summing to 2.2 min.", "BoltzTraP2, band interpolation and Boltzmann transport (10 atoms, 7 bands, 420 irreducible k-points): 9 s on 4 vCPUs (Intel Xeon).", "Together these used 38 vCPU-minutes."]}}